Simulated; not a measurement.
{"formula": "ZnCrSnF6", "space_group": "Cc", "property": "band gap", "method": {"name": "HSE06, without phonons or spin–orbit coupling, but for the values that name the coupling", "program": "dft", "known_error": "In our tests on 44 magnetic insulators of 3d metals, HSE06 missed the measured gap, mostly an edge of absorption, by 0.7 eV on average, and was usually too wide."}, "notes": ["Excitations within a partly filled d shell can absorb light far below this gap.", "That is with the moments along c, and is only an estimate, since a magnet's band edges may be other states in the two methods.", "Coordinates of k are in the reciprocal axes of the conventional cell.", "The remaining notes are on the crystal's structure and ground state.", "r²SCAN+U can choose the wrong magnetic order, or give one to a crystal that really has none.", "With a U, an order of the d orbitals can distort a crystal far more than it really does."], "caution": "The crystal's structure or ground state is in some doubt; see the notes after the results.", "structure": {"cell": {"a": 5.248, "b": 10.668, "c": 9.933, "beta": 94.32}, "sites": [["Zn", "4a", 0, 0.1371, 0], ["Cr", "4a", 0.016, 0.1646, 0.4784], ["Sn", "4a", 0.0187, 0.496, 0.2301], ["F", "4a", 0.172, 0.0091, 0.4158], ["F", "4a", 0.1947, 0.3692, 0.8655], ["F", "4a", 0.2281, 0.3589, 0.3506], ["F", "4a", 0.3374, 0.2167, 0.5781], ["F", "4a", 0.3414, 0.1951, 0.0593], ["F", "4a", 0.363, 0.4893, 0.6248]], "relaxed_in": "r²SCAN+U (U = 1 eV on Cr)", "starting_structure": "a calculated one from the Alexandria database"}, "values": {"band_gap_eV": 3.86, "gap_type": "direct", "valence_top_at": "zone-boundary point k = (0, 1, 0)", "conduction_bottom_at": "zone-boundary point k = (0, 1, 0)", "least_direct_gap_eV": 3.86, "band_gap_with_spin_orbit_eV": 3.85, "sizes_of_the_largest_moments_within_atomic_spheres_μB": {"Cr": 3.08}}, "ground_state": {"method": "r²SCAN+U", "program": "dft", "energy_above_hull_meV_per_atom": 106, "band_gap_eV": 2.56, "band_gap_with_spin_orbit_eV": 2.54, "magnetic_order": "ferromagnetic", "kind_of_order_is_decided_in_this_method": false}, "notes_on_the_results": {"notes": ["Both edges belong to the majority spin.", "The gap with spin–orbit coupling is HSE06's, less the 0.01 eV that the coupling takes from the gap in r²SCAN+U on this structure.", "The remaining notes are on the crystal's structure and ground state.", "The crystal's relaxation moved far from the starting structure.", "The crystal's relaxation began in space group P-31c with 18 atoms in the primitive cell, and didn't keep that symmetry.", "The magnetic order is undecided, since the lowest states are too close to rank with confidence.", "The gap depends on the order: in r²SCAN+U and on the same k-points, another state, with opposed spins and no net moment, has a gap that is 0.13 eV wider."]}, "run_times": {"this_property": ["HSE06 single point with band energies (18 atoms, 30 k-points, bands at 5 k-points, spin-polarised): 61 s on 16 vCPUs (AMD EPYC)."]}}